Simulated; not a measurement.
{"series": "Guests between the atoms in ZrO2 (P2_1/c)", "what_changes": "the guest", "about": "These values are gathered from the members' own records, and the series may have further members that aren't given here. A pair of members is compared in the methods that have both. The methods disagree on it if two put it in opposite orders, each by more than any stated margin, and it's otherwise too close to tell if one is within that margin. Signs are counted likewise. A percentage is null where the mean size is within the margin. Agreement between methods doesn't show that they're right.", "quantities": [{"quantity": "the donor level, at which it stops being positive, in eV below the conduction-band bottom", "methods_and_checks": ["Each member is one guest atom in a supercell at one k-point, corrected for the cell's size, and usually by a larger cell in r²SCAN, which in narrow gaps has four. With VASP its structures were searched for in PBEsol and relaxed in r²SCAN, with rVV10 where that is named. The hybrids HSE06 and DD-RSH-CAM, in our DFT code, start mainly from those and from each other's, and r²SCAN's levels are set against HSE06's band edges, so the three aren't independent. Spin–orbit coupling is left out. Where an element has several sites, members may be on different ones. A value that isn't settled is left out, and the members' own records have further doubts. On 104 measured levels r²SCAN was 14% of the gap off on average, which passed our mark. It missed on 3d metals on a site and in Ge. On 105 measured levels HSE06 was 13% of the gap off on average, which passed our mark. It missed on 3d metals on a site, on interstitials and in Ge. On 98 measured levels DD-RSH-CAM was 16% of the gap off on average, which passed our mark. It missed on 3d metals on a site, on interstitials, in Ge, on single acceptors, on interstitial hydrogen and on 3d metals. The tests of the method as it's run here weren't blind: the calculation, and our rules for which values count, were refined after results on those cases had been seen, though nothing was fitted to them. In earlier blind tests against measurement, all three passed our mark on hydrogen and missed it on single donors, and r²SCAN passed it on 3d metals and missed it on single acceptors. A level in the gap is never negative, so the tally of signs says nothing here."], "members": [{"member": "H", "note": "It is (+1/−1) in each method.", "r²SCAN": 1.3, "HSE06": 1.25, "DD-RSH-CAM": 1.57}, {"member": "B", "note": "It is (+1/−1) in r²SCAN. It is (+1/−3) in HSE06 and DD-RSH-CAM.", "r²SCAN": 0.57, "HSE06": 0.54, "DD-RSH-CAM": 0.85}, {"member": "C", "note": "It is (+1/−2) in r²SCAN. It is (+2/−2) in HSE06 and DD-RSH-CAM. It was also given starting structures that our other runs suggested, which other members may have lacked. At a charge of −4 it has taken one O's site in r²SCAN, so the atom without a site is the host's.", "r²SCAN": 1.67, "HSE06": 1.66, "DD-RSH-CAM": 1.98}, {"member": "N", "note": "It is (+1/−1) in HSE06. It was also given starting structures that our other runs suggested, which other members may have lacked. At a charge of −3 it has taken one O's site in r²SCAN, so the atom without a site is the host's.", "r²SCAN": 2.82, "HSE06": 2.73, "DD-RSH-CAM": 3.1}, {"member": "F", "note": "It is (+1/−1) in each method. At a charge of +3 and +1 it has taken one O's site in r²SCAN, so the atom without a site is the host's.", "r²SCAN": 3.47, "HSE06": 3.39, "DD-RSH-CAM": 3.72}, {"member": "Na", "note": "It rests on a trapped carrier's orbital in r²SCAN.", "r²SCAN": 0.51, "HSE06": 0.28, "DD-RSH-CAM": 0.62}, {"member": "Mg", "note": "It isn't settled in r²SCAN.", "HSE06": 0.51, "DD-RSH-CAM": 0.86}, {"member": "Si", "note": "It is (+2/0) in each method. It was also given starting structures that our other runs suggested, which other members may have lacked.", "r²SCAN": 0.79, "HSE06": 0.72, "DD-RSH-CAM": 0.98}, {"member": "P", "note": "It is (+1/−1) in each method.", "r²SCAN": 1.19, "HSE06": 1.15, "DD-RSH-CAM": 1.45}, {"member": "Cl", "note": "It is (+1/−1) in each method. It was also given starting structures that our other runs suggested, which other members may have lacked.", "r²SCAN": 3.17, "HSE06": 3.11, "DD-RSH-CAM": 3.41}, {"member": "Ar", "note": "It is (+2/0) in each method. Its charges are probably the host's.", "r²SCAN": 3.58, "HSE06": 3.55, "DD-RSH-CAM": 3.9}, {"member": "K", "note": "It rests on a trapped carrier's orbital in r²SCAN. It isn't settled in HSE06 and DD-RSH-CAM. It was also given starting structures that our other runs suggested, which other members may have lacked. At a charge of −1 it has taken one Zr's site in r²SCAN, so the atom without a site is the host's.", "r²SCAN": 0.7}, {"member": "Ti", "r²SCAN": 0.76, "HSE06": 0.63, "DD-RSH-CAM": 0.89}, {"member": "Cr", "r²SCAN": 0.56, "HSE06": 0.45, "DD-RSH-CAM": 0.72}, {"member": "Mn", "note": "It is (+1/−1) in r²SCAN.", "r²SCAN": 0.76, "HSE06": 0.63, "DD-RSH-CAM": 1.01}, {"member": "Fe", "r²SCAN": 1.12, "HSE06": 0.8, "DD-RSH-CAM": 0.9}, {"member": "Co", "r²SCAN": 1.21, "HSE06": 0.87, "DD-RSH-CAM": 0.8}, {"member": "Ni", "r²SCAN": 1.38, "HSE06": 0.86, "DD-RSH-CAM": 0.59}, {"member": "Cu", "note": "It is (+1/−1) in each method.", "r²SCAN": 0.7, "HSE06": 0.65, "DD-RSH-CAM": 0.92}, {"member": "Zn", "note": "It is (+2/0) in each method.", "r²SCAN": 1.12, "HSE06": 1.06, "DD-RSH-CAM": 1.35}, {"member": "As", "note": "It is (+1/−1) in each method.", "r²SCAN": 1.21, "HSE06": 1.18, "DD-RSH-CAM": 1.52}, {"member": "Mo", "note": "It was also given starting structures that our other runs suggested, which other members may have lacked. At a charge of +6 it has taken one Zr's site in r²SCAN, so the atom without a site is the host's.", "r²SCAN": 1.1, "HSE06": 1.05, "DD-RSH-CAM": 1.31}, {"member": "Ru", "r²SCAN": 1.6, "HSE06": 1.52, "DD-RSH-CAM": 1.74}, {"member": "Pd", "note": "It is (+2/0) in r²SCAN.", "r²SCAN": 2.2, "HSE06": 2.17, "DD-RSH-CAM": 2.32}, {"member": "Ag", "note": "It is (+1/−1) in each method.", "r²SCAN": 0.73, "HSE06": 0.65, "DD-RSH-CAM": 0.95}, {"member": "Ta", "r²SCAN": 1.04, "HSE06": 0.89, "DD-RSH-CAM": 1.12}, {"member": "W", "note": "It was also given starting structures that our other runs suggested, which other members may have lacked. At a charge of +6 it has taken one Zr's site in r²SCAN, so the atom without a site is the host's.", "r²SCAN": 1.07, "HSE06": 1.01, "DD-RSH-CAM": 1.3}, {"member": "Pt", "note": "It is (+2/0) in each method.", "r²SCAN": 1.93, "HSE06": 1.85, "DD-RSH-CAM": 2.15}, {"member": "Au", "note": "It is (+1/−1) in each method.", "r²SCAN": 1.61, "HSE06": 1.51, "DD-RSH-CAM": 1.82}], "agreement": {"margin": 0.05, "all methods": {"on_each_member's_sign": {"agree": 28, "disagree": 0}, "on_each_pair's_order": {"agree": 314, "disagree": 31, "too_close_to_tell": 33}}, "HSE06 against r²SCAN": {"on_each_member's_sign": {"agree": 27, "disagree": 0}, "on_each_pair's_order": {"agree": 317, "disagree": 10, "too_close_to_tell": 24}, "mean_difference": -0.111, "mean_absolute_difference_as_percent_of_the_mean_size": 7.7, "mean_absolute_difference_in_changes_between_members_as_percent_of_their_mean_size": 11.5}, "DD-RSH-CAM against r²SCAN": {"on_each_member's_sign": {"agree": 27, "disagree": 0}, "on_each_pair's_order": {"agree": 293, "disagree": 29, "too_close_to_tell": 29}, "mean_difference": 0.141, "mean_absolute_difference_as_percent_of_the_mean_size": 17.0, "mean_absolute_difference_in_changes_between_members_as_percent_of_their_mean_size": 22.0}}}, {"quantity": "the acceptor level, at which it turns negative, in eV above the valence-band top", "methods_and_checks": ["Each member is one guest atom in a supercell at one k-point, corrected for the cell's size, and usually by a larger cell in r²SCAN, which in narrow gaps has four. With VASP its structures were searched for in PBEsol and relaxed in r²SCAN, with rVV10 where that is named. The hybrids HSE06 and DD-RSH-CAM, in our DFT code, start mainly from those and from each other's, and r²SCAN's levels are set against HSE06's band edges, so the three aren't independent. Spin–orbit coupling is left out. Where an element has several sites, members may be on different ones. A value that isn't settled is left out, and the members' own records have further doubts. On 104 measured levels r²SCAN was 14% of the gap off on average, which passed our mark. It missed on 3d metals on a site and in Ge. On 105 measured levels HSE06 was 13% of the gap off on average, which passed our mark. It missed on 3d metals on a site, on interstitials and in Ge. On 98 measured levels DD-RSH-CAM was 16% of the gap off on average, which passed our mark. It missed on 3d metals on a site, on interstitials, in Ge, on single acceptors, on interstitial hydrogen and on 3d metals. The tests of the method as it's run here weren't blind: the calculation, and our rules for which values count, were refined after results on those cases had been seen, though nothing was fitted to them. In earlier blind tests against measurement, all three passed our mark on hydrogen and missed it on single donors, and r²SCAN passed it on 3d metals and missed it on single acceptors. A level in the gap is never negative, so the tally of signs says nothing here."], "members": [{"member": "H", "note": "It is (+1/−1) in each method.", "r²SCAN": 3.91, "HSE06": 4.03, "DD-RSH-CAM": 4.76}, {"member": "B", "note": "It is (+1/−1) in r²SCAN. It is (+1/−3) in HSE06 and DD-RSH-CAM.", "r²SCAN": 4.64, "HSE06": 4.75, "DD-RSH-CAM": 5.48}, {"member": "C", "note": "It is (+1/−2) in r²SCAN. It is (+2/−2) in HSE06 and DD-RSH-CAM. It was also given starting structures that our other runs suggested, which other members may have lacked. At a charge of −4 it has taken one O's site in r²SCAN, so the atom without a site is the host's.", "r²SCAN": 3.53, "HSE06": 3.63, "DD-RSH-CAM": 4.35}, {"member": "N", "note": "It is (+1/−1) in HSE06. It was also given starting structures that our other runs suggested, which other members may have lacked. At a charge of −3 it has taken one O's site in r²SCAN, so the atom without a site is the host's.", "r²SCAN": 2.52, "HSE06": 2.55, "DD-RSH-CAM": 3.27}, {"member": "F", "note": "It is (+1/−1) in each method. At a charge of +3 and +1 it has taken one O's site in r²SCAN, so the atom without a site is the host's.", "r²SCAN": 1.74, "HSE06": 1.9, "DD-RSH-CAM": 2.61}, {"member": "Na", "note": "None is counted, though there may be one, in each method."}, {"member": "Mg", "note": "None is counted, though there may be one, in each method."}, {"member": "Al", "note": "None is counted, though there may be one, in each method."}, {"member": "Si", "note": "It is (0/−2) in each method. It was also given starting structures that our other runs suggested, which other members may have lacked.", "r²SCAN": 4.94, "HSE06": 5.06, "DD-RSH-CAM": 5.78}, {"member": "P", "note": "It is (+1/−1) in each method.", "r²SCAN": 4.01, "HSE06": 4.14, "DD-RSH-CAM": 4.88}, {"member": "Cl", "note": "It is (+1/−1) in each method. It was also given starting structures that our other runs suggested, which other members may have lacked.", "r²SCAN": 2.04, "HSE06": 2.18, "DD-RSH-CAM": 2.92}, {"member": "Ar", "note": "Its charges are probably the host's.", "r²SCAN": 4.8, "HSE06": 4.95, "DD-RSH-CAM": 5.63}, {"member": "K", "note": "None is counted, though there may be one, in r²SCAN. It isn't settled in HSE06 and DD-RSH-CAM. It was also given starting structures that our other runs suggested, which other members may have lacked. At a charge of −1 it has taken one Zr's site in r²SCAN, so the atom without a site is the host's."}, {"member": "Ti", "r²SCAN": 4.63, "HSE06": 4.74, "DD-RSH-CAM": 5.5}, {"member": "Cr", "r²SCAN": 4.83, "HSE06": 5.0, "DD-RSH-CAM": 5.74}, {"member": "Mn", "note": "It is (+1/−1) in r²SCAN.", "r²SCAN": 4.44, "HSE06": 4.85, "DD-RSH-CAM": 5.68}, {"member": "Fe", "note": "It is (0/−2) in DD-RSH-CAM.", "r²SCAN": 4.42, "HSE06": 4.88, "DD-RSH-CAM": 5.92}, {"member": "Co", "r²SCAN": 4.42, "HSE06": 4.95, "DD-RSH-CAM": 5.6}, {"member": "Ni", "note": "None is counted, though there may be one, in r²SCAN and HSE06. It isn't settled in DD-RSH-CAM."}, {"member": "Cu", "note": "It is (+1/−1) in each method.", "r²SCAN": 4.5, "HSE06": 4.64, "DD-RSH-CAM": 5.4}, {"member": "Zn", "note": "None is counted, though there may be one, in each method."}, {"member": "As", "note": "It is (+1/−1) in each method.", "r²SCAN": 4.0, "HSE06": 4.11, "DD-RSH-CAM": 4.81}, {"member": "Mo", "note": "It was also given starting structures that our other runs suggested, which other members may have lacked. At a charge of +6 it has taken one Zr's site in r²SCAN, so the atom without a site is the host's.", "r²SCAN": 4.7, "HSE06": 5.01, "DD-RSH-CAM": 5.8}, {"member": "Ru", "note": "It is (0/−2) in each method.", "r²SCAN": 4.46, "HSE06": 4.65, "DD-RSH-CAM": 5.47}, {"member": "Pd", "note": "None is counted, though there may be one, in each method."}, {"member": "Ag", "note": "It is (+1/−1) in each method.", "r²SCAN": 4.47, "HSE06": 4.63, "DD-RSH-CAM": 5.38}, {"member": "Ta", "r²SCAN": 4.62, "HSE06": 4.72, "DD-RSH-CAM": 5.45}, {"member": "W", "note": "It is (0/−2) in HSE06 and DD-RSH-CAM. It was also given starting structures that our other runs suggested, which other members may have lacked. At a charge of +6 it has taken one Zr's site in r²SCAN, so the atom without a site is the host's.", "r²SCAN": 4.68, "HSE06": 4.87, "DD-RSH-CAM": 5.64}, {"member": "Pt", "note": "None is counted, though there may be one, in r²SCAN. It isn't settled in HSE06 and DD-RSH-CAM."}, {"member": "Au", "note": "It is (+1/−1) in each method.", "r²SCAN": 3.6, "HSE06": 3.78, "DD-RSH-CAM": 4.51}], "agreement": {"margin": 0.05, "all methods": {"on_each_member's_sign": {"agree": 22, "disagree": 0}, "on_each_pair's_order": {"agree": 179, "disagree": 22, "too_close_to_tell": 30}}, "HSE06 against r²SCAN": {"on_each_member's_sign": {"agree": 22, "disagree": 0}, "on_each_pair's_order": {"agree": 191, "disagree": 14, "too_close_to_tell": 26}, "mean_difference": 0.187, "mean_absolute_difference_as_percent_of_the_mean_size": 4.6, "mean_absolute_difference_in_changes_between_members_as_percent_of_their_mean_size": 13.7}, "DD-RSH-CAM against r²SCAN": {"on_each_member's_sign": {"agree": 22, "disagree": 0}, "on_each_pair's_order": {"agree": 180, "disagree": 19, "too_close_to_tell": 32}, "mean_difference": 0.94, "mean_absolute_difference_as_percent_of_the_mean_size": 23.0, "mean_absolute_difference_in_changes_between_members_as_percent_of_their_mean_size": 18.7}}}, {"quantity": "formation energy from the elements at 0 K, with the Fermi level in mid-gap, in eV", "methods_and_checks": ["The guest comes from its element at 0 K, and any atom that it replaces returns to its own, so no compound limits their chemical potentials. The Fermi level is in the middle of HSE06's gap, and each method has its own lowest charge there. The elements have r²SCAN's structures and magnetic orders in each method, but for weak moments and moves worth under 0.05 eV, and any change that r²SCAN found in a larger supercell is added in each. Unless it's noted otherwise, the r²SCAN and rev-vdW-DF2 values are VASP's, shifted by our DFT code's difference from it on single points in r²SCAN. The HSE06 value comes from the same code and supercells as its levels, with no dispersion forces. The rev-vdW-DF2 value comes from single points in VASP on r²SCAN's structures and spins, at each charge within 0.5 eV of the lowest in r²SCAN. HSE06's and rev-vdW-DF2's formation energies haven't been checked against measurements."], "members": [{"member": "H", "r²SCAN": -0.05, "HSE06": -0.14, "rev-vdW-DF2": 0.06}, {"member": "Li", "r²SCAN": -1.26, "rev-vdW-DF2": -1.17}, {"member": "B", "r²SCAN": -0.64, "HSE06": -0.96, "rev-vdW-DF2": -0.28}, {"member": "C", "note": "It was also given starting structures that our other runs suggested, which other members may have lacked. At a charge of −4 it has taken one O's site in r²SCAN, so the atom without a site is the host's.", "r²SCAN": 3.75, "HSE06": 3.59, "rev-vdW-DF2": 3.76}, {"member": "N", "note": "It was also given starting structures that our other runs suggested, which other members may have lacked. At a charge of −3 it has taken one O's site in r²SCAN, so the atom without a site is the host's.", "r²SCAN": 4.33, "HSE06": 4.5, "rev-vdW-DF2": 3.99}, {"member": "F", "note": "At a charge of +3 and +1 it has taken one O's site in r²SCAN, so the atom without a site is the host's.", "r²SCAN": -1.52, "HSE06": -1.18, "rev-vdW-DF2": -1.56}, {"member": "Na", "r²SCAN": 0.67, "HSE06": 0.86, "rev-vdW-DF2": 0.88}, {"member": "Mg", "r²SCAN": -0.94, "HSE06": -0.85, "rev-vdW-DF2": -0.72}, {"member": "Al", "r²SCAN": -1.58, "HSE06": -1.58, "rev-vdW-DF2": -1.18}, {"member": "Si", "note": "It was also given starting structures that our other runs suggested, which other members may have lacked.", "r²SCAN": -0.28, "HSE06": -0.45, "rev-vdW-DF2": 0.21}, {"member": "P", "r²SCAN": 2.44, "HSE06": 2.1, "rev-vdW-DF2": 2.71}, {"member": "Cl", "note": "It was also given starting structures that our other runs suggested, which other members may have lacked.", "r²SCAN": 3.39, "HSE06": 3.76, "rev-vdW-DF2": 2.93}, {"member": "Ar", "note": "Its charges are probably the host's.", "r²SCAN": 6.31, "HSE06": 6.55, "rev-vdW-DF2": 5.89}, {"member": "K", "note": "It was also given starting structures that our other runs suggested, which other members may have lacked. At a charge of −1 it has taken one Zr's site in r²SCAN, so the atom without a site is the host's.", "r²SCAN": 3.69, "rev-vdW-DF2": 3.56}, {"member": "Ti", "note": "HSE06's value rests on elemental Ti, and a hybrid is poorly suited to a metal with partly filled d bands. The shift of VASP's values is 0.21 eV downwards.", "r²SCAN": -0.95, "HSE06": -1.13, "rev-vdW-DF2": -0.56}, {"member": "Cr", "note": "HSE06's value rests on elemental Cr, and a hybrid is poorly suited to a magnetic metal.", "r²SCAN": 0.63, "HSE06": 0.27, "rev-vdW-DF2": 1.28}, {"member": "Mn", "note": "HSE06's value rests on elemental Mn, and a hybrid is poorly suited to a magnetic metal.", "r²SCAN": 0.34, "HSE06": 0.1, "rev-vdW-DF2": 0.8}, {"member": "Fe", "note": "HSE06's value rests on elemental Fe, and a hybrid is poorly suited to a magnetic metal.", "r²SCAN": 1.45, "HSE06": 0.9, "rev-vdW-DF2": 1.74}, {"member": "Co", "note": "HSE06's value rests on elemental Co, and a hybrid is poorly suited to a magnetic metal.", "r²SCAN": 1.41, "HSE06": 0.81, "rev-vdW-DF2": 1.91}, {"member": "Ni", "note": "HSE06's value rests on elemental Ni, and a hybrid is poorly suited to a magnetic metal.", "r²SCAN": 1.37, "HSE06": 0.84, "rev-vdW-DF2": 1.69}, {"member": "Cu", "r²SCAN": 2.09, "HSE06": 2.02, "rev-vdW-DF2": 2.08}, {"member": "Zn", "r²SCAN": 1.37, "HSE06": 1.4, "rev-vdW-DF2": 1.6}, {"member": "As", "r²SCAN": 3.73, "HSE06": 3.44, "rev-vdW-DF2": 3.85}, {"member": "Mo", "note": "HSE06's value rests on elemental Mo, and a hybrid is poorly suited to a metal with partly filled d bands. It was also given starting structures that our other runs suggested, which other members may have lacked. At a charge of +6 it has taken one Zr's site in r²SCAN, so the atom without a site is the host's.", "r²SCAN": 2.92, "HSE06": 2.69, "rev-vdW-DF2": 3.14}, {"member": "Ru", "note": "HSE06's value rests on elemental Ru, and a hybrid is poorly suited to a metal with partly filled d bands.", "r²SCAN": 3.52, "HSE06": 2.9, "rev-vdW-DF2": 3.77}, {"member": "Pd", "note": "HSE06's value rests on elemental Pd, and a hybrid is poorly suited to a metal with partly filled d bands.", "r²SCAN": 3.09, "HSE06": 2.81, "rev-vdW-DF2": 3.22}, {"member": "Ag", "r²SCAN": 3.88, "HSE06": 3.99, "rev-vdW-DF2": 3.8}, {"member": "Ta", "note": "HSE06's value rests on elemental Ta, and a hybrid is poorly suited to a metal with partly filled d bands. The shift of VASP's values is 0.23 eV downwards.", "r²SCAN": 1.19, "HSE06": 1.08, "rev-vdW-DF2": 1.67}, {"member": "W", "note": "HSE06's value rests on elemental W, and a hybrid is poorly suited to a metal with partly filled d bands. It was also given starting structures that our other runs suggested, which other members may have lacked. At a charge of +6 it has taken one Zr's site in r²SCAN, so the atom without a site is the host's.", "r²SCAN": 3.51, "HSE06": 3.38, "rev-vdW-DF2": 3.71}, {"member": "Pt", "note": "HSE06's value rests on elemental Pt, and a hybrid is poorly suited to a metal with partly filled d bands.", "r²SCAN": 3.54, "HSE06": 3.29, "rev-vdW-DF2": 3.69}, {"member": "Au", "r²SCAN": 5.16, "HSE06": 5.28, "rev-vdW-DF2": 4.97}], "agreement": {"margin": 0.1, "all methods": {"on_each_member's_sign": {"agree": 28, "disagree": 1, "too_close_to_tell": 2}, "on_each_pair's_order": {"agree": 416, "disagree": 20, "too_close_to_tell": 29}}, "rev-vdW-DF2 against r²SCAN": {"on_each_member's_sign": {"agree": 29, "disagree": 1, "too_close_to_tell": 1}, "on_each_pair's_order": {"agree": 430, "disagree": 6, "too_close_to_tell": 29}, "mean_difference": 0.157, "mean_absolute_difference_as_percent_of_the_mean_size": 11.6, "mean_absolute_difference_in_changes_between_members_as_percent_of_their_mean_size": 12.6}, "HSE06 against r²SCAN": {"on_each_member's_sign": {"agree": 27, "disagree": 0, "too_close_to_tell": 2}, "on_each_pair's_order": {"agree": 377, "disagree": 9, "too_close_to_tell": 20}, "mean_difference": -0.133, "mean_absolute_difference_as_percent_of_the_mean_size": 10.9, "mean_absolute_difference_in_changes_between_members_as_percent_of_their_mean_size": 12.9}}}, {"quantity": "its charge with the Fermi level in mid-gap", "methods_and_checks": ["Each member is one guest atom in a supercell at one k-point, corrected for the cell's size, and usually by a larger cell in r²SCAN, which in narrow gaps has four. With VASP its structures were searched for in PBEsol and relaxed in r²SCAN, with rVV10 where that is named. The hybrids HSE06 and DD-RSH-CAM, in our DFT code, start mainly from those and from each other's, and r²SCAN's levels are set against HSE06's band edges, so the three aren't independent. Spin–orbit coupling is left out. Where an element has several sites, members may be on different ones. A value that isn't settled is left out, and the members' own records have further doubts. On 104 measured levels r²SCAN was 14% of the gap off on average, which passed our mark. It missed on 3d metals on a site and in Ge. On 105 measured levels HSE06 was 13% of the gap off on average, which passed our mark. It missed on 3d metals on a site, on interstitials and in Ge. On 98 measured levels DD-RSH-CAM was 16% of the gap off on average, which passed our mark. It missed on 3d metals on a site, on interstitials, in Ge, on single acceptors, on interstitial hydrogen and on 3d metals. The tests of the method as it's run here weren't blind: the calculation, and our rules for which values count, were refined after results on those cases had been seen, though nothing was fitted to them. In earlier blind tests against measurement, all three passed our mark on hydrogen and missed it on single donors, and r²SCAN passed it on 3d metals and missed it on single acceptors. In the tallies, a charge of 0 or two equal charges count as too close to tell."], "members": [{"member": "H", "r²SCAN": 1.0, "HSE06": 1.0, "DD-RSH-CAM": 1.0}, {"member": "Li", "r²SCAN": 1.0}, {"member": "B", "r²SCAN": 3.0, "HSE06": 3.0, "DD-RSH-CAM": 3.0}, {"member": "C", "note": "It was also given starting structures that our other runs suggested, which other members may have lacked. At a charge of −4 it has taken one O's site in r²SCAN, so the atom without a site is the host's.", "r²SCAN": 2.0, "HSE06": 2.0, "DD-RSH-CAM": 2.0}, {"member": "N", "note": "It was also given starting structures that our other runs suggested, which other members may have lacked. At a charge of −3 it has taken one O's site in r²SCAN, so the atom without a site is the host's.", "r²SCAN": -1.0, "HSE06": -1.0, "DD-RSH-CAM": 1.0}, {"member": "F", "note": "At a charge of +3 and +1 it has taken one O's site in r²SCAN, so the atom without a site is the host's.", "r²SCAN": -1.0, "HSE06": -1.0, "DD-RSH-CAM": -1.0}, {"member": "Na", "r²SCAN": 1.0, "HSE06": 1.0, "DD-RSH-CAM": 1.0}, {"member": "Mg", "r²SCAN": 2.0, "HSE06": 2.0, "DD-RSH-CAM": 2.0}, {"member": "Al", "r²SCAN": 3.0, "HSE06": 3.0, "DD-RSH-CAM": 3.0}, {"member": "Si", "note": "It was also given starting structures that our other runs suggested, which other members may have lacked.", "r²SCAN": 4.0, "HSE06": 4.0, "DD-RSH-CAM": 4.0}, {"member": "P", "r²SCAN": 3.0, "HSE06": 3.0, "DD-RSH-CAM": 5.0}, {"member": "Cl", "note": "It was also given starting structures that our other runs suggested, which other members may have lacked.", "r²SCAN": -1.0, "HSE06": -1.0, "DD-RSH-CAM": -1.0}, {"member": "Ar", "note": "Its charges are probably the host's.", "r²SCAN": 0.0, "HSE06": 0.0, "DD-RSH-CAM": 0.0}, {"member": "K", "note": "It was also given starting structures that our other runs suggested, which other members may have lacked. At a charge of −1 it has taken one Zr's site in r²SCAN, so the atom without a site is the host's.", "r²SCAN": 1.0}, {"member": "Ti", "r²SCAN": 3.0, "HSE06": 3.0, "DD-RSH-CAM": 3.0}, {"member": "Cr", "r²SCAN": 2.0, "HSE06": 2.0, "DD-RSH-CAM": 2.0}, {"member": "Mn", "r²SCAN": 2.0, "HSE06": 2.0, "DD-RSH-CAM": 3.0}, {"member": "Fe", "r²SCAN": 2.0, "HSE06": 2.0, "DD-RSH-CAM": 2.0}, {"member": "Co", "r²SCAN": 2.0, "HSE06": 2.0, "DD-RSH-CAM": 2.0}, {"member": "Ni", "r²SCAN": 2.0, "HSE06": 2.0, "DD-RSH-CAM": 2.0}, {"member": "Cu", "r²SCAN": 1.0, "HSE06": 1.0, "DD-RSH-CAM": 2.0}, {"member": "Zn", "r²SCAN": 2.0, "HSE06": 2.0, "DD-RSH-CAM": 2.0}, {"member": "As", "r²SCAN": 3.0, "HSE06": 3.0, "DD-RSH-CAM": 3.0}, {"member": "Mo", "note": "It was also given starting structures that our other runs suggested, which other members may have lacked. At a charge of +6 it has taken one Zr's site in r²SCAN, so the atom without a site is the host's.", "r²SCAN": 3.0, "HSE06": 3.0, "DD-RSH-CAM": 3.0}, {"member": "Ru", "r²SCAN": 2.0, "HSE06": 2.0, "DD-RSH-CAM": 2.0}, {"member": "Pd", "r²SCAN": 2.0, "HSE06": 2.0, "DD-RSH-CAM": 2.0}, {"member": "Ag", "r²SCAN": 1.0, "HSE06": 1.0, "DD-RSH-CAM": 1.0}, {"member": "Ta", "r²SCAN": 4.0, "HSE06": 4.0, "DD-RSH-CAM": 4.0}, {"member": "W", "note": "It was also given starting structures that our other runs suggested, which other members may have lacked. At a charge of +6 it has taken one Zr's site in r²SCAN, so the atom without a site is the host's.", "r²SCAN": 3.0, "HSE06": 3.0, "DD-RSH-CAM": 3.0}, {"member": "Pt", "r²SCAN": 2.0, "HSE06": 2.0, "DD-RSH-CAM": 2.0}, {"member": "Au", "r²SCAN": 1.0, "HSE06": 1.0, "DD-RSH-CAM": 1.0}], "agreement": {"all methods": {"on_each_member's_sign": {"agree": 27, "disagree": 1, "too_close_to_tell": 1}, "on_each_pair's_order": {"agree": 293, "disagree": 3, "too_close_to_tell": 110}}, "HSE06 against r²SCAN": {"on_each_member's_sign": {"agree": 28, "disagree": 0, "too_close_to_tell": 1}, "on_each_pair's_order": {"agree": 316, "disagree": 0, "too_close_to_tell": 90}, "mean_difference": 0.0, "mean_absolute_difference_as_percent_of_the_mean_size": 0.0, "mean_absolute_difference_in_changes_between_members_as_percent_of_their_mean_size": 0.0}, "DD-RSH-CAM against r²SCAN": {"on_each_member's_sign": {"agree": 27, "disagree": 1, "too_close_to_tell": 1}, "on_each_pair's_order": {"agree": 293, "disagree": 3, "too_close_to_tell": 110}, "mean_difference": 0.207, "mean_absolute_difference_as_percent_of_the_mean_size": 10.2, "mean_absolute_difference_in_changes_between_members_as_percent_of_their_mean_size": 26.0}}}, {"quantity": "the distance from the guest to its nearest atom at that charge, in Å", "methods_and_checks": ["It is VASP's, in the first supercell, after a search in PBEsol, and wasn't checked against measurement. Each functional relaxes from the last one's structure, and stops once it's predicted to gain under 8 meV more (16 in r²SCAN, after its first step), so distances may be a few hundredths of an Å off its own minimum, or still the last one's."], "members": [{"member": "H", "r²SCAN": 1.0}, {"member": "Li", "r²SCAN": 1.8}, {"member": "B", "r²SCAN": 1.44}, {"member": "C", "note": "It was also given starting structures that our other runs suggested, which other members may have lacked. At a charge of −4 it has taken one O's site in r²SCAN, so the atom without a site is the host's.", "r²SCAN": 1.31}, {"member": "N", "note": "It was also given starting structures that our other runs suggested, which other members may have lacked. At a charge of −3 it has taken one O's site in r²SCAN, so the atom without a site is the host's.", "r²SCAN": 1.48}, {"member": "F", "note": "At a charge of +3 and +1 it has taken one O's site in r²SCAN, so the atom without a site is the host's.", "r²SCAN": 2.16}, {"member": "Na", "r²SCAN": 2.04}, {"member": "Mg", "r²SCAN": 1.92}, {"member": "Al", "r²SCAN": 1.79}, {"member": "Si", "note": "It was also given starting structures that our other runs suggested, which other members may have lacked.", "r²SCAN": 1.71}, {"member": "P", "r²SCAN": 1.59}, {"member": "Cl", "note": "It was also given starting structures that our other runs suggested, which other members may have lacked.", "r²SCAN": 2.46}, {"member": "Ar", "note": "Its charges are probably the host's.", "r²SCAN": 2.36}, {"member": "K", "note": "It was also given starting structures that our other runs suggested, which other members may have lacked. At a charge of −1 it has taken one Zr's site in r²SCAN, so the atom without a site is the host's.", "r²SCAN": 2.23}, {"member": "Ti", "r²SCAN": 1.93}, {"member": "Cr", "r²SCAN": 1.92}, {"member": "Mn", "r²SCAN": 1.88}, {"member": "Fe", "r²SCAN": 1.87}, {"member": "Co", "r²SCAN": 1.87}, {"member": "Ni", "r²SCAN": 1.85}, {"member": "Cu", "r²SCAN": 1.89}, {"member": "Zn", "r²SCAN": 1.94}, {"member": "As", "r²SCAN": 1.75}, {"member": "Mo", "note": "It was also given starting structures that our other runs suggested, which other members may have lacked. At a charge of +6 it has taken one Zr's site in r²SCAN, so the atom without a site is the host's.", "r²SCAN": 2.04}, {"member": "Ru", "r²SCAN": 2.04}, {"member": "Pd", "r²SCAN": 1.99}, {"member": "Ag", "r²SCAN": 2.12}, {"member": "Ta", "r²SCAN": 1.96}, {"member": "W", "note": "It was also given starting structures that our other runs suggested, which other members may have lacked. At a charge of +6 it has taken one Zr's site in r²SCAN, so the atom without a site is the host's.", "r²SCAN": 2.04}, {"member": "Pt", "r²SCAN": 2.0}, {"member": "Au", "r²SCAN": 2.04}]}]}